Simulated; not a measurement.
{"formula": "CdS", "space_group": "P6_3mc", "property": "band gap under pressure", "method": {"name": "r²SCAN+rVV10, from cells of slightly less and more volume with the shape and atoms relaxed, at 0 K", "program": "dft", "known_error": "In our tests of r²SCAN on nine mostly stiff crystals without moments, the gap's dE/d ln V was on average 1.0 eV from the measured one and its dE/dP 7 meV per GPa, though a soft crystal's error per GPa can be many times that."}, "notes": ["The remaining notes are on the crystal's structure and ground state.", "A crystal with this formula and space group has been made, but this one began from another, predicted structure, and needn't have the same arrangement of atoms.", "The gap in r²SCAN+rVV10 is typically 20 to 30% too narrow, by our tests."], "values": {"gap_slope_with_pressure_meV_per_GPa": 36.0, "gap_slope_with_log_volume_eV": -2.27, "least_direct_gap_slope_with_log_volume_eV": -2.27, "hydrostatic_bulk_modulus_GPa": 63.1}, "measured": ["Measured on CdS (hexagonal, P63mc): bulk modulus 59 GPa (293 K, polycrystal average from single-crystal data).", "Measured on CdS (wurtzite, P63mc): bulk modulus 62 GPa (298 K).", "Measured on CdS (hexagonal, P63mc): bulk modulus 61.4 GPa (single crystal, 293 K, Reuss value from single-crystal elastic constants).", "Measured on CdS (wurtzite, P63mc): pressure slope of the gap 45 meV/GPa (direct gap)."], "structure": {"cell": {"a": 4.139, "c": 20.245}, "sites": [["Cd", "2a", 0, 0, 0], ["Cd", "2b", "1/3", "2/3", 0.1665], ["Cd", "2b", "1/3", "2/3", 0.8332], ["S", "2a", 0, 0, 0.1252], ["S", "2b", "1/3", "2/3", 0.2917], ["S", "2b", "1/3", "2/3", 0.9584]], "relaxed_in": "r²SCAN+rVV10", "starting_structure": "a calculated one from the Alexandria database"}, "ground_state": {"method": "r²SCAN+rVV10", "program": "dft", "energy_above_hull_meV_per_atom": 0, "band_gap_eV": 1.54, "magnetic_order": "none"}, "notes_on_the_results": {"notes": ["With 2% less and more volume (steps of 0.02 in ln V), and the shape and atoms relaxed, the pressure changes by +1.32 and −1.21 GPa, which is a bulk modulus of 63.1 GPa. Each 1% of volume changes a by 0.34% and c by 0.32%.", "The r²SCAN+rVV10 gap changes by +45 meV when squeezed and by −46 meV when stretched, so dE/d ln V is −2.27 eV and dE/dP is 36.0 meV per GPa.", "The gap stays direct, so the least direct gap has nearly the same slope."]}, "run_times": {"this_property": ["r²SCAN+rVV10 relaxation in a fixed cell, 5 runs (12 atoms, 162 k-points): from 9 s (1 step) to 20 s (3 steps) on 16 vCPUs (AMD EPYC), summing to 72 s.", "r²SCAN+rVV10 single point with band energies, 3 runs (12 atoms, 72 k-points, bands at 26 k-points): 18 to 19 s each on 4 vCPUs (AMD EPYC), summing to 55 s.", "Together these used 23 vCPU-minutes."]}}